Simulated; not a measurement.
{"subject": "Diffusion of one Os adatom on bare AlN(10-10)", "series": ["Adatoms on bare AlN(10-10), in which the adatom changes", "Os adatoms on bare faces of compounds and semiconductors, in which the substrate changes"], "substrate": "The cell has Al₄₈N₄₈ and one adatom, in 10.56 × 9.95 Å at 118°, and is 24.4 Å high. The slab was cut from the bulk crystal, with 4 bilayers and a bare, relaxed back. The lowest 2 are held. Its lattice constants are r²SCAN+rVV10's. The clean slab was relaxed in each semilocal method, also from one random shake, which found nothing lower by over 0.02 eV.", "method": {"r²SCAN+rVV10": "Plane-wave PAW in the DFT code, with a cutoff of 570 eV (the middle of a smooth one), 2 × 2 k-points centred on Γ, Gaussian smearing of 0.01 eV extrapolated to zero, and a dipole correction. Spin is collinear, with a free moment. Each site and saddle is converged to 0.03 eV/Å on DFT's own forces, and each saddle's DFT curvature along its path is negative or nearly zero, unless a doubt says otherwise. Forces had an SCF tolerance of 1e-6 eV an atom, which is looser than the default. Each energy had the default, and the program's search for lower electronic states.", "rev-vdW-DF2": "Converged in the same way in the same cell, with a cutoff of 510 eV. r²SCAN+rVV10's points didn't give its barriers, so it had a search of its own, from those paths.", "PBEsol": "Converged in the same way in the same cell, with a cutoff of 510 eV. r²SCAN+rVV10's points didn't give its barriers, so it had a search of its own, from those paths.", "HSE06+D3(BJ)": "Single points on r²SCAN+rVV10's structures, at 510 eV, with the search for lower electronic states. D3 has its published weights, under which its coefficients can jump along a path, so the barriers are HSE06's without it. Only each route's highest saddle was repeated.", "search": "The learned potential PET-MAD-S v1.6.0 and then PET-OMat-S v1.0.0, corrected to this case's 47 r²SCAN+rVV10 points, proposed the structures. From 14 unlike places it found 5 sites and traced 11 paths between sites. Exchange with the surface's atoms isn't covered. Every energy here is DFT's, but which sites a saddle joins, and the stability of each point in other directions, rest on that corrected potential. One more round let routes stop at minima beneath the surface that lie above the lowest site, and gave no clearly lower route on the corrected potential.", "left_out": "The energies have no zero-point or thermal part, and no spin–orbit coupling. The cell is neutral, and the surface has no defects but those named."}, "known_errors": ["Against 87 measured barriers on flat faces, mostly of metals, r²SCAN+rVV10's median error is 26% (0.08 eV), more often too high than too low, which misses our mark of 20%. Between cases that share an adatom or a substrate and differ by over 0.1 eV, it has the right order in 169 of 186 pairs, with a mean error of 47% of the mean difference. The measurements have errors too, and those of different laboratories sometimes differ severalfold. Only 9 of them aren't on metals (Ge(001), Si(001), TiO2(110), graphene), and there the median error is 31% (0.09 eV), or 26% in PBEsol.", "Against 26 measured adsorption energies of metal atoms, nearly all on metals, r²SCAN+rVV10's median error is 26% (0.53 eV; always guessing the measured median gives 15%), and it binds too strongly in 21. That misses our mark of 10%.", "A harder search from other starts, begun on another potential, was made for 19 random cases of this sort (4 slower ones, on the less symmetric faces above all, had not ended, and may do worse). It changed 1 of 18 barriers by over 0.03 eV (+0.12 eV), and 3 more had a value in only one of the searches. Rearranged structures are only met by chance, and it met one over 0.1 eV below the usual search's lowest in 4 of those cases. In one its lowest site was 0.1 eV (3%) lower.", "Thicker or wider slabs of this sort weren't tried with an adatom."], "meanings": "An adsorption energy is from the clean slab and the free atom, and is negative where the atom binds. A barrier for hopping is the highest saddle on the lowest route that was found from the adatom's lowest site to a copy of it, less that site's energy. A structure counts as rearranged, and not as a site, if an atom of the slab has left its place, or if the adatom lies over 2 Å below where it would touch the slab from above (by covalent radii).", "doubts": ["Some of these results are doubtful; see the notes after them."], "energies_eV": {"barrier for hopping, in the easiest direction": {"r²SCAN+rVV10": 0.26, "PBEsol": 0.497, "HSE06": 0.375}, "barrier for hopping, in any other direction": {"r²SCAN+rVV10": 1.294, "PBEsol": 2.012, "HSE06": 1.389}, "adsorption energy": {"r²SCAN+rVV10": -3.486, "PBEsol": -4.33, "HSE06+D3(BJ)": -3.452}}, "not_found": ["rev-vdW-DF2 has no barrier for hopping in the easiest direction, as it didn't converge on the starting site.", "rev-vdW-DF2 has no barrier for hopping in any other direction, as it didn't converge on the starting site.", "The adsorption energy isn't given in rev-vdW-DF2, as its search lost a lower site."], "agreement_between_methods": ["The barrier for hopping spans 0.237 eV among these 3 methods, or 63% of their mean size.", "The adsorption energy spans 0.878 eV among these 3 methods, or 23% of their mean size.", "They agree on the sign of each energy that more than one of them gives."], "rates_per_second": {"about": "At 25, 100, 250 and 400 °C, for crossing one copy of that saddle from the site that its barrier counts from, by transition-state theory with no tunnelling or recrossing. Every method takes r²SCAN+rVV10's prefactors, which treat the adatom alone, on a held slab, as a quantum harmonic oscillator. The prefactors haven't been checked against measurements, and an error of 0.1 eV in a barrier changes a rate 49-fold at 25 °C and 5.6-fold at 400 °C.", "hopping, in the easiest direction": {"prefactor": "7.3e12, 7.3e12, 7.2e12, 7.2e12 (assumed to be that for hopping in any other direction, so these rates may be tenfold off or more)", "r²SCAN+rVV10": "3.0e8, 2.2e9, 2.2e10, 8.1e10", "PBEsol": "2.9e4, 1.4e6, 1.2e8, 1.4e9", "HSE06": "3.4e6, 6.3e7, 1.8e9, 1.1e10", "fastest_over_slowest": "1.0e4, 1.6e3, 1.9e2, 59"}, "hopping, in any other direction": {"prefactor": "7.3e12, 7.3e12, 7.2e12, 7.2e12 (from vibrations of 3.1, 3.3 and 4.7 THz at the site, and 2.3 and 2.9 THz across the saddle)", "r²SCAN+rVV10": "9.8e-10, 2.4e-5, 2.5e0, 1.5e3", "PBEsol": "7.2e-22, 4.9e-15, 3.0e-7, 6.2e-3", "HSE06": "2.4e-11, 1.3e-6, 3.0e-1, 2.9e2", "fastest_over_slowest": "1.4e12, 5.0e9, 8.3e6, 2.4e5"}}, "routes_in_r²SCAN+rVV10": {"barrier for hopping, in the easiest direction": "The route runs along [1-210]. On the corrected potential the route has 3 moves, of 1.1, 1.2 and 1.1 Å, and advances by (-2.7, -1.5) Å. At its highest saddle it is mostly the surface's atoms that move.", "barrier for hopping, in any other direction": "The route runs across [1-210]. On the corrected potential the route has 3 moves, of 1.1, 2.9 and 1.8 Å, and advances by (2.3, -4.4) Å."}, "sites_and_saddles_in_r²SCAN+rVV10": {"lowest site": {"nearest_neighbours_A": "2 N at 2.08, 2 Al at 2.49, 1 Al at 2.56", "height_over_the_clean_slab's_outermost_atom_A": 1.4, "most_displaced_atom_of_the_slab": "Al, by 0.25 Å", "adatom's_Bader_charge_e": -0.44, "adatom's_Hirshfeld_moment_muB": 0.0, "highest_filled_and_lowest_empty_level_at_the_sampled_k_points_from_the_vacuum_eV": {"r²SCAN+rVV10": [-4.4, -2.99], "HSE06+D3(BJ)": [-4.72, -2.5]}, "atoms_around_the_adatom_A": "Os 0.00 0.00 0.00; N -1.51 -0.33 -1.39; N 1.11 1.07 -1.39; Al -0.57 -1.97 -1.41; Al 1.95 -0.62 -1.41; Al -0.49 0.92 -2.34; N 1.01 -1.88 -2.37; N -1.37 2.57 -2.28; Al -3.19 -0.59 -2.13; Al 2.27 2.32 -2.13; N -0.20 0.37 -4.09"}, "saddle of the hop in the easiest direction": {"energy_over_the_lowest_site_eV": 0.26, "nearest_neighbours_A": "1 N at 1.90, 1 Al at 2.41, 1 N at 2.57, 1 Al at 2.61, 1 Al at 2.80", "height_over_the_clean_slab's_outermost_atom_A": 1.52, "most_displaced_atom_of_the_slab": "Al, by 0.68 Å", "adatom's_Bader_charge_e": -0.51, "adatom's_Hirshfeld_moment_muB": 1.79, "cell's_moment_muB": 2.0, "highest_filled_and_lowest_empty_level_at_the_sampled_k_points_from_the_vacuum_eV": {"r²SCAN+rVV10": [-4.25, -3.18], "HSE06+D3(BJ)": [-4.53, -2.68]}, "adatom's_rough_share_of_the_motion_along_the_path": 0.1, "atoms_around_the_adatom_A": "Os 0.00 0.00 0.00; N -1.27 0.23 -1.40; Al -0.10 -1.93 -1.43; N 1.35 1.58 -1.52; Al 2.14 -0.08 -1.49; Al -0.22 1.41 -2.41; N 1.31 -1.41 -2.51; Al -2.92 -0.10 -2.22; N -1.48 -2.82 -2.33; N -1.15 3.06 -2.38"}, "saddle of the hop in another direction": {"energy_over_the_lowest_site_eV": 1.294, "nearest_neighbours_A": "2 Al at 2.52", "height_over_the_clean_slab's_outermost_atom_A": 1.82, "most_displaced_atom_of_the_slab": "Al, by 0.11 Å", "adatom's_Bader_charge_e": -0.34, "adatom's_Hirshfeld_moment_muB": 3.53, "cell's_moment_muB": 4.0, "highest_filled_and_lowest_empty_level_at_the_sampled_k_points_from_the_vacuum_eV": {"r²SCAN+rVV10": [-5.39, -4.08], "HSE06+D3(BJ)": [-5.64, -3.5]}, "adatom's_rough_share_of_the_motion_along_the_path": 0.95, "atoms_around_the_adatom_A": "Os 0.00 0.00 0.00; Al 1.22 1.06 -1.93; Al -1.56 -0.43 -1.93; N 0.15 -0.29 -2.69; N 0.35 2.62 -1.84; N -2.38 1.17 -1.84; Al 1.05 -1.96 -2.61; N 2.68 -1.74 -1.82; N -0.04 -3.20 -1.82; Al -1.29 2.41 -2.61; N 2.91 1.18 -2.67; N -2.60 -1.76 -2.67"}, "other site 1": {"energy_over_the_lowest_site_eV": 0.166, "nearest_neighbours_A": "1 N at 1.83, 1 Al at 2.38", "height_over_the_clean_slab's_outermost_atom_A": 1.58, "most_displaced_atom_of_the_slab": "Al, by 0.99 Å, with its neighbours 1 N at 1.88, 1 N at 1.89, 1 N at 2.07, 1 Os at 2.38, 1 Al at 2.60 Å", "adatom's_Bader_charge_e": -0.55, "adatom's_Hirshfeld_moment_muB": 1.65, "cell's_moment_muB": 2.0, "highest_filled_and_lowest_empty_level_at_the_sampled_k_points_from_the_vacuum_eV": {"r²SCAN+rVV10": [-4.23, -3.1]}, "atoms_around_the_adatom_A": "Os 0.00 0.00 0.00; N -0.97 0.68 -1.39; Al 0.36 -1.85 -1.45; Al 2.40 0.37 -1.54; Al 0.14 1.82 -2.40; N 1.74 2.05 -1.62; N 1.66 -1.02 -2.53; Al -2.59 0.31 -2.29; N -1.14 -2.47 -2.44; N -3.68 -0.93 -1.55; Al -2.83 -2.47 -1.75"}, "other site 2": {"energy_over_the_lowest_site_eV": 0.232, "nearest_neighbours_A": "2 N at 2.40, 1 Al at 2.52, 1 N at 2.54, 2 Al at 2.66", "height_over_the_clean_slab's_outermost_atom_A": 1.36, "most_displaced_atom_of_the_slab": "Al, by 0.25 Å", "adatom's_Bader_charge_e": -0.36, "adatom's_Hirshfeld_moment_muB": 3.33, "cell's_moment_muB": 4.0, "highest_filled_and_lowest_empty_level_at_the_sampled_k_points_from_the_vacuum_eV": {"r²SCAN+rVV10": [-5.23, -3.8]}, "atoms_around_the_adatom_A": "Os 0.00 0.00 0.00; N 1.93 -0.51 -1.33; N -0.66 -1.89 -1.33; Al 0.39 -0.73 -2.38; N -0.50 0.93 -2.31; Al 0.48 2.25 -1.34; Al -2.14 0.85 -1.34; Al 3.10 0.77 -2.10; Al -2.37 -2.15 -2.10; Al 2.84 -2.05 -1.55; Al 0.13 -3.50 -1.55; N 2.20 2.42 -2.16; N -3.24 -0.48 -2.16; N -0.31 3.86 -1.37; N -3.04 2.41 -1.37"}}, "in_the_other_searches": {"rev-vdW-DF2": {"lowest site": {"nearest_neighbours_A": "1 N at 1.82, 1 Al at 2.38", "size_of_the_adatom's_moment_muB": 1.55}}, "PBEsol": {"lowest site": {"nearest_neighbours_A": "2 N at 2.03, 2 Al at 2.49, 1 Al at 2.50", "size_of_the_adatom's_moment_muB": 0.0}, "saddle of the easiest hop": {"nearest_neighbours_A": "1 N at 1.89, 1 Al at 2.41, 1 N at 2.42, 1 Al at 2.54, 1 Al at 2.73", "size_of_the_adatom's_moment_muB": 1.61}}}, "clean_surface": {"band_edges_on_a_Γ_centred_2x2_mesh_from_the_vacuum_eV": {"r²SCAN+rVV10": [-5.83, -2.68], "HSE06+D3(BJ)": [-6.3, -2.43]}, "the_same_at_the_k_points_of_the_adatom's_runs,_which_can_miss_the_edges": {"r²SCAN+rVV10": [-5.83, -2.68], "HSE06+D3(BJ)": [-6.3, -2.43]}}, "free_atom": {"moment_muB": {"r²SCAN+rVV10": 4.0, "rev-vdW-DF2": 4.0, "PBEsol": 4.0, "HSE06+D3(BJ)": 4.0}}, "notes_on_the_results": {"doubts": ["In r²SCAN+rVV10, PBEsol and HSE06+D3(BJ) the spin differs between a site and its saddle. The barrier assumes that it changes freely, and a crossing of the two states elsewhere on the path could lie higher.", "The methods give the adatom unlike spins at its lowest site, with 0.0 μB in r²SCAN+rVV10, 1.6 μB in rev-vdW-DF2, 0.0 μB in PBEsol and 0.0 μB in HSE06+D3(BJ)."]}, "run_times": ["r²SCAN+rVV10 relaxation of a clean slab (96 atoms): 56 s on 16 vCPUs (AMD EPYC).", "search for sites and paths on the learned potential PET-MAD-S v1.6.0 (97 atoms): 451 s on 8 vCPUs (AMD EPYC).", "r²SCAN+rVV10 single points that steer the search in the DFT code, 9 runs (97 atoms): 15 to 26 s each on one H100.", "search for sites and paths on the learned potential PET-OMat-S v1.0.0, corrected to the DFT points so far, 12 runs (97 atoms): 206 to 539 s each on 8 vCPUs (AMD EPYC, Intel Xeon).", "r²SCAN+rVV10 points that settle a minimum, and its search for lower states, in the DFT code, 3 runs (97 atoms): 36 to 40 s each on one H100.", "r²SCAN+rVV10 points that settle a saddle, and its search for lower states, in the DFT code, 3 runs (97 atoms): 37 to 106 s each on one H100.", "r²SCAN+rVV10 single point of a clean slab, with the search for lower states, in the DFT code (96 atoms): 49 s on 16 vCPUs (AMD EPYC).", "r²SCAN+rVV10 states of a free atom in the DFT code (1 atoms): 363 s on 8 vCPUs (AMD EPYC).", "r²SCAN+rVV10 single point of a clean slab, for its band edges, in the DFT code (96 atoms): 10 s on one H200.", "r²SCAN+rVV10 single points for the adatom's vibrations in the DFT code, 2 runs (97 atoms): 21 to 30 s each on one H100.", "rev-vdW-DF2 relaxation of a clean slab, 2 runs (96 atoms): 24 to 69 s each on 16 vCPUs (AMD EPYC).", "rev-vdW-DF2 single point of a clean slab, with the search for lower states, in the DFT code (96 atoms): 47 s on 16 vCPUs (AMD EPYC).", "rev-vdW-DF2 states of a free atom in the DFT code (1 atoms): 53 s on 8 vCPUs (AMD EPYC).", "rev-vdW-DF2 points that settle a minimum, and its search for lower states, in the DFT code, 5 runs (97 atoms): 27 to 49 s each on one H100.", "rev-vdW-DF2 points that settle a saddle, and its search for lower states, in the DFT code, 3 runs (97 atoms): 29 to 72 s each on one H100.", "PBEsol relaxation of a clean slab, 2 runs (96 atoms): 17 to 50 s each on 16 vCPUs (AMD EPYC).", "PBEsol single point of a clean slab, with the search for lower states, in the DFT code (96 atoms): 44 s on 16 vCPUs (AMD EPYC).", "PBEsol states of a free atom in the DFT code (1 atoms): 35 s on 8 vCPUs (AMD EPYC).", "PBEsol points that settle a minimum, and its search for lower states, in the DFT code, 5 runs (97 atoms): 25 to 36 s each on one H100.", "PBEsol points that settle a saddle, and its search for lower states, in the DFT code, 3 runs (97 atoms): 35 to 45 s each on one H100.", "PBEsol single points that steer the search in the DFT code (97 atoms): 17 s on one H100.", "HSE06+D3(BJ) single point of a clean slab, with the search for lower states, in the DFT code (96 atoms): 28 s on one H100.", "HSE06+D3(BJ) states of a free atom in the DFT code (1 atoms): 298 s on 8 vCPUs (AMD EPYC 9755).", "HSE06+D3(BJ) single point of a clean slab, for its band edges, in the DFT code (96 atoms): 8 s on one H100.", "HSE06+D3(BJ) single points, with the search for lower states, in the DFT code (97 atoms): 135 s on one H100."]}